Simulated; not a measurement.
{"formula": "Cs2Cr2O7", "space_group": "C2/c", "property": "relaxed structure and formation energy", "method": {"name": "r²SCAN", "program": "dft", "known_error": "On oxides and halides in our tests, it missed measured formation enthalpies by 0.07 eV per atom and volumes by 1% on average. Its competing phases and elements may have used any of our builds. Put on one zero, their energies agreed within 0.13 meV per atom in nine of ten, but about one magnetic run in fifty ended in another state."}, "notes": ["The hull is built from a list of measured and predicted phases of these elements, in the same method. Most of those were relaxed by a learned potential and then loosely by DFT, which in a few left the potential's cell as it was.", "In our tests the cohesive energies of 22 transition metals missed by 0.4 eV per atom on average, and a compound carries its elements' errors in proportion.", "A label such as O1 counts that element's sites, in the structure's order.", "The formation energy is relative to bcc Cs, antiferromagnetic bcc Cr and O₂ molecules.", "In a chromate or an alkali metal's vanadate, the gap in r²SCAN can be too wide, as four were by 15 to 23% in our tests."], "values": {"formation_energy_eV_per_atom": -2.046, "energy_above_hull_meV_per_atom": 0, "cohesive_energy_eV_per_atom": 4.61, "band_gap_eV": 3.15, "gap_is_direct": false, "least_direct_gap_eV": 3.18, "density_g_per_cm3": 3.63, "volume_Å3_per_atom": 20.03, "magnetic_order": "none", "dimensions_of_bonding": 3, "is_polar": false, "nearest_neighbours_Å": {"Cr–O": 1.61, "Cs–O": 3.04}, "neighbours": {"Cs": "9 O at 3.04 to 3.45 Å [1 more O at 3.92 Å]", "Cr": "4 O (3 at 1.61 and 1 at 1.77 Å) [CrO₄ tetrahedron, uneven bonds]", "O1": "2 Cr at 1.77 Å (123° apart)", "O2": "1 Cr at 1.61 Å and 3 Cs (1 at 3.08, 1 at 3.19 and 1 at 3.28 Å)", "O3": "1 Cr at 1.61 Å and 3 Cs (1 at 3.04, 1 at 3.05 and 1 at 3.06 Å)", "O4": "1 Cr at 1.61 Å and 3 Cs (1 at 3.15, 1 at 3.43 and 1 at 3.45 Å)"}, "shortest_distances_of_other_pairs_Å": {"Cr–Cr": 3.12, "Cs–Cr": 3.82}, "lowest_mixture_of_other_formulas": [{"formula": "Cs2Cr3O10", "space_group": "Pbca", "share_of_atoms": 0.682, "formation_energy_eV_per_atom": -1.952}, {"formula": "Cs2CrO4", "space_group": "Pnma", "share_of_atoms": 0.318, "formation_energy_eV_per_atom": -2.168, "structure_is_from": "the Materials Project"}], "energy_above_that_mixture_meV_per_atom": -26}, "measured": ["Measured on Cs2Cr2O7 (phase not stated): formation enthalpy -499.24 kcal/mol (298 K)."], "structure": {"cell": {"a": 13.818, "b": 7.901, "c": 8.075, "beta": 91.06}, "sites": [["Cs", "8f", 0.1453, 0.1469, 0.3397], ["Cr", "8f", 0.0983, 0.3301, 0.8486], ["O", "4e", 0, 0.5636, 0.25], ["O", "8f", 0.0584, 0.2063, 0.9905], ["O", "8f", 0.1519, 0.2161, 0.7125], ["O", "8f", 0.1727, 0.467, 0.9242]], "relaxed_in": "r²SCAN", "before_relaxation": {"source": "a guess, made by putting other elements into another crystal's structure, and relaxing or resizing it with learned potentials", "space_group": "C2/c", "cell": {"a": 14.037, "b": 8.034, "c": 8.173, "beta": 91.4}, "sites": [["Cs", "8f", 0.1488, 0.1474, 0.3431], ["Cr", "8f", 0.0983, 0.3296, 0.846], ["O", "4e", 0, 0.5671, 0.25], ["O", "8f", 0.062, 0.211, 0.9924], ["O", "8f", 0.1499, 0.2129, 0.7123], ["O", "8f", 0.1717, 0.4698, 0.9127]]}}, "notes_on_the_results": {"notes": ["DFT reaches this structure both by itself and after a learned potential has taken the relaxation's first steps. No distortion of lower symmetry was looked for, except any that an order of spins or orbitals brings, so the crystal may be unstable against one.", "Through its 4 O, Cr shares a corner with 1 Cr (Cr–O–Cr 123°). That count leaves out Cs.", "Another structure of this formula, one built by analogy with a form of Rb₂Cr₂O₇, in space group P-1, lies 2 meV per atom above the crystal, which counts as a tie, and has nearly the same volume.", "The relaxed crystal is itself among the listed phases, one built by analogy with a form of Rb₂Cr₂O₇.", "No moments survive from a start with parallel spins.", "The band gap is indirect, from a point near k = (0.37, 0.44, 0.2) to Γ. The least direct gap lies at a point near k = (0.33, 0.4, 0.17). Here k is in the reciprocal axes of the conventional cell."]}, "run_times": {"relaxation_and_ground_state": ["The learned potential PET-OMat, first guess at the structure, which DFT may not use (22 atoms): 16 s on 4 vCPUs (AMD EPYC).", "r²SCAN single point, 3 runs (22 atoms): from 12 s to 17 s (both of those: 3×3×3 k-mesh, spin-polarised) on 16 vCPUs (Intel Xeon), summing to 43 s.", "r²SCAN relaxation, 3 runs (22 atoms): from 8 s (3×3×3 k-mesh, 2 steps) to 17 s (18 k-points, 6 steps) on 16 vCPUs (Intel Xeon), summing to 40 s.", "r²SCAN single point with band energies, 2 runs (22 atoms, 3×3×3 k-mesh): 15 s (bands at 36 k-points) and 19 s (bands at 65 k-points) on 16 vCPUs (Intel Xeon).", "Together these used 32 vCPU-minutes."]}}